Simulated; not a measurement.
{"formula": "Ga2GeTe", "space_group": "I-42d", "property": "lattice thermal conductivity", "of": {"temperature_K": 600}, "method": {"name": "the phonons' Boltzmann equation with three-phonon, four-phonon and isotope scattering, and wave-like tunnelling between branches, on forces from r²SCAN+rVV10", "program": "The DFT code, phono3py 4.13 and FourPhonon 1.3, with our own scripts for the force constants", "known_error": "In our test of r²SCAN near 300 K on 44 crystals that are bonded in three dimensions, it lay typically 13% above single crystals' measured values and 50% above polycrystals', and one in ten was off by a factor of 2."}, "notes": ["The crystal is taken as perfectly ordered, and any mixing of its elements on one kind of site, as in a solid solution, would usually lower the conductivity, and greatly if their masses differ widely.", "The conductivity is a mean over directions, for the perfect lattice as it is at 0 K, whether or not that survives to this temperature.", "The force constants were fitted to the forces in 140 randomly displaced supercells, with Born charges found by perturbation theory with r²SCAN.", "The strongest bonds set the cubic forces' share, which says little of a loosely held atom.", "The carriers' medians are weighted by the heat that each mode carries, and that of the free path needn't be the product of the other two. These medians follow whichever modes still carry the heat, so more scattering can raise them.", "Branches are counted from the lowest at each wavevector.", "The phonons' mesh has 1,210 wavevectors, and a listed mode's share of the heat is that of all its equivalent wavevectors together. The modes nearest Γ also stand for the longer waves that the mesh misses, so their shares, and those of the lowest frequencies, depend on the mesh. The four-phonon rates are sampled at random, so the lifetime and share of a mode that is scattered mostly that way can be far off.", "Tunnelling between branches is in the conductivity, and is left out of the shares of the heat and of the medians. Tunnelling isn't calculated again for any figure in grains, with one isotope or without four-phonon scattering.", "The grains' walls are taken to scatter every phonon.", "Wavevectors q are in the reciprocal axes of the conventional cell.", "The values leave out spin–orbit coupling.", "The remaining notes are on the crystal's structure and ground state.", "Without spin–orbit coupling, a narrow gap in r²SCAN+rVV10 of a compound of Sb, Te, Hg or Tl can be too wide as well as too narrow.", "With spin–orbit coupling a gap in r²SCAN+rVV10 is usually too narrow, so it needn't be nearer the real one than the gap without."], "structure": {"cell": {"a": 5.934, "c": 11.879}, "sites": [["Ga", "8d", 0.2056, 0.25, 0.125], ["Ge", "4a", 0, 0, 0], ["Te", "4b", 0, 0, 0.5]], "relaxed_in": "r²SCAN+rVV10", "starting_structure": "a calculated one from the Alexandria database"}, "values": {"conductivity_W_per_m_K": 4.8, "conductivity_by_axis_W_per_m_K": {"a": 5.0, "b": 5.0, "c": 4.4}, "isotopically_pure_conductivity_W_per_m_K": 4.9, "conductivity_in_100_nm_grains_W_per_m_K": 3.0, "lattice_thermal_diffusivity_mm2_per_s": 3.1, "isochoric_heat_capacity_MJ_per_m3_K": 1.56, "heat_carriers": {"median_free_path_nm": 41, "median_speed_km_per_s": 2.0, "median_lifetime_ps": 20, "percent_of_heat_capacity_that_carries_half_the_heat": 1.4}, "frequency_below_which_heat_is_carried_cm-1": {"50%": 43, "90%": 93}, "percent_of_heat_by_frequency_cm-1": {"0 to 20": 14, "20 to 40": 30, "40 to 60": 28, "60 to 80": 13, "80 to 100": 7, "100 to 120": 4, "over 120": 4}, "percent_of_heat_by_branch": {"1": 29, "2": 20, "3": 24, "4": 4, "5": 3, "6": 3, "7 to 24": 16}, "modes_that_carry_the_most_heat": [{"branch": 3, "at": "q = (1/11, 0, 0)", "equivalent_wavevectors": 4, "frequency_cm-1": 20, "speed_km_per_s": 4.0, "lifetime_ps": 140, "percent_of_heat": 5.5}, {"branch": 1, "at": "q = (1/11, 0, 1/5)", "equivalent_wavevectors": 8, "frequency_cm-1": 15, "speed_km_per_s": 2.0, "lifetime_ps": 240, "percent_of_heat": 4.3}, {"branch": 3, "at": "q = (1/11, 0, 1/5)", "equivalent_wavevectors": 8, "frequency_cm-1": 33, "speed_km_per_s": 4.2, "lifetime_ps": 32, "percent_of_heat": 2.5}, {"branch": 3, "at": "q = (0, 0, 1/5)", "equivalent_wavevectors": 2, "frequency_cm-1": 23, "speed_km_per_s": 4.0, "lifetime_ps": 100, "percent_of_heat": 2.3}, {"branch": 2, "at": "q = (1/11, 0, 0)", "equivalent_wavevectors": 4, "frequency_cm-1": 14, "speed_km_per_s": 2.7, "lifetime_ps": 120, "percent_of_heat": 2.1}, {"branch": 1, "at": "q = (1/11, 1/11, 0)", "equivalent_wavevectors": 4, "frequency_cm-1": 13, "speed_km_per_s": 1.9, "lifetime_ps": 270, "percent_of_heat": 2.1}, {"branch": 1, "at": "q = (1/11, 0, 0)", "equivalent_wavevectors": 4, "frequency_cm-1": 14, "speed_km_per_s": 2.7, "lifetime_ps": 110, "percent_of_heat": 1.9}, {"branch": 3, "at": "q = (2/11, 0, 0)", "equivalent_wavevectors": 4, "frequency_cm-1": 41, "speed_km_per_s": 3.9, "lifetime_ps": 59, "percent_of_heat": 1.6}], "heat_capacity_weighted_anharmonic_linewidth_percent_of_frequency": 2.2, "cubic_forces_at_classical_thermal_displacements_percent_of_harmonic": 25, "four_phonon_percent_of_heat_carrying_phonons_scattering": 19, "tunnelling_percent_of_conductivity": 4}, "ground_state": {"method": "r²SCAN+rVV10", "program": "dft", "energy_above_hull_meV_per_atom": 0, "magnetic_order": "none"}, "notes_on_the_results": {"notes": ["The conductivity would be 25% higher without four-phonon scattering, and unchanged in the relaxation-time approximation.", "Our own correction for the longest sound waves, which phono3py's mesh samples poorly, gives 11% of the conductivity.", "A separate calculation of its harmonic spectrum, by frozen waves, found no imaginary mode at its own wavevectors."]}, "run_times": {"this_property": ["Drawing of randomly displaced supercells: 1 s on 4 vCPUs (Intel Xeon).", "r²SCAN+rVV10 single point, 65 runs: from 8 s (24 atoms, 12 k-points) to 2.3 min (32 atoms, 12 k-points) on 4 vCPUs, summing to 35 min.", "r²SCAN+rVV10 single point, 2 runs (40 atoms): 3 s (9 k-points) and 3 s (16 k-points) on one H100 GPU.", "r²SCAN+rVV10 single point, 77 runs: from 6 s (24 atoms, 18 k-points) to 49 s (40 atoms, 16 k-points) on 16 vCPUs, summing to 15 min.", "r²SCAN DFPT permittivity and Born charges with their ground state (8 atoms, 200 k-points, further k-points of its own for the field's response): 8.3 min on 4 vCPUs (Intel Xeon Platinum 8259CL).", "phono3py and FourPhonon, phonon Boltzmann transport with three-phonon scattering and randomly sampled four-phonon processes, after a fit of force constants to given forces (8 atoms, 1,210 three-phonon q-points): 3.3 min on 16 vCPUs (Intel Xeon).", "Together these used 7.7 vCPU-hours and 6 s of an H100."]}}